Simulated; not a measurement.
{"formula": "Mg(OH)F", "space_group": "Pnma", "property": "surface energy and band edges", "of": {"face": "(0 0 1)", "termination": "H, with half a plane of F at 0.81 Å, O at 0.94 Å and 2 Mg at 1.95 Å beneath it as cut"}, "method": {"name": "r²SCAN on a slab, with HSE06 for the band edges that are marked so", "program": "dft", "known_error": "In our tests on ten faces, ionisation energies were on average 0.4 eV off in HSE06 and 0.8 in r²SCAN, and up to 1.1 and 1.7 too low (MgO), and seven faces' affinities 0.3 and 0.4 eV off on average, and up to 0.9 and 1.2; the surface energy is untested."}, "notes": ["The band edges are the crystal's own, and leave out the face's states in the gap.", "The cut isn't flat, but goes round some atoms.", "The slab is bare and stoichiometric. A learned potential (PET-OMat) chose its cut and starting positions, from which r²SCAN relaxed it, with its middle held. A reconstruction may have been missed.", "The remaining notes are on the crystal's structure and ground state.", "The gap in r²SCAN is typically 20 to 30% too narrow, by our tests."], "caution": "Some of these results are doubtful; see the notes after them.", "values": {"surface_energy_J_per_m2": 0.59, "ionisation_energy_eV": 6.86, "electron_affinity_eV": 1.13, "ionisation_energy_hse06_eV": 7.73, "electron_affinity_hse06_eV": 0.84, "gap_at_face_eV": 5.37, "empty_surface_states_below_conduction_bottom_eV": 0.36, "tensile_surface_stress_averaged_over_directions_N_per_m": 0.1, "outer_atoms_move_out_from_slab_middle_A": {"H": -0.01}}, "structure": {"cell": {"a": 10.104, "b": 3.083, "c": 4.614}, "sites": [["Mg", "4c", 0.1321, 0.25, 0.0072], ["O", "4c", 0.4528, 0.25, 0.2823], ["H", "4c", 0.4349, 0.25, 0.0777], ["F", "4c", 0.2923, 0.25, 0.7474]], "relaxed_in": "r²SCAN", "starting_structure": "a measured one from the Crystallography Open Database", "slab": {"atoms": 80, "thickness_A": 23.1, "surface_cell": {"a": 3.08, "b": 10.1, "gamma": 90.0}}}, "ground_state": {"method": "r²SCAN", "program": "dft", "energy_above_hull_meV_per_atom": 0, "magnetic_order": "none"}, "notes_on_the_results": {"notes": ["The lowest of the face's empty states lies only 1.49 eV under the vacuum level, and so may reach well outside the face.", "The cut breaks 6.4 Mg–F (2.01 Å) bonds per nm², besides 12.8 H···F (2.10 Å) hydrogen bonds, for the two new faces together."]}, "run_times": {"this_property": ["The learned potential PET-OMat, first guess at the structure, which DFT may not use (16 atoms): 7 s on 4 vCPUs (AMD EPYC).", "The learned potential PET-OMat, screening and relaxations of candidate slabs, 3 runs (at most 128 atoms): from 91 s (1 face) to 16 min (13 faces) on 16 vCPUs (AMD EPYC), summing to 20 min.", "r²SCAN relaxation in a fixed cell, 8 runs (cell with vacuum): from 10 s (32 atoms, 24 k-points, 5 steps) to 40 s (80 atoms, 12 k-points, 7 steps) on 16 vCPUs (AMD EPYC), summing to 2.9 min.", "r²SCAN single point, 9 runs: from 6 s (16 atoms, 84 k-points) to 36 s (48 atoms, 14 k-points, cell with vacuum) on 4 vCPUs (AMD EPYC), summing to 2.4 min.", "r²SCAN single point, 6 runs (cell with vacuum): from 6 s (32 atoms, 35 k-points) to 21 s (80 atoms, 14 k-points) on 16 vCPUs (AMD EPYC), summing to 80 s.", "r²SCAN single point with band energies, 4 runs (cell with vacuum): from 16 s (48 atoms, 35 k-points, bands at 37 k-points) to 49 s (80 atoms, 14 k-points, bands at 23 k-points) on 16 vCPUs (AMD EPYC), summing to 2.4 min.", "r²SCAN single point with band energies, 2 runs (16 atoms, bands at 1 k-point): 5 s (32 k-points) and 6 s (64 k-points) on 4 vCPUs (AMD EPYC).", "HSE06 single point, 5 runs: from 7 s (16 atoms, 32 k-points) to 58 s (48 atoms, 8 k-points, cell with vacuum) on 16 vCPUs (AMD EPYC), summing to 2.6 min.", "Together these used 8.0 vCPU-hours.", "These runs were for 4 cuts of its faces together."]}}